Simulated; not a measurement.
{"step": "Co(acac)3* → Co(CH3C(O)CHC(CH2)O)(acac)2* + H*", "covered_by": "Co*, 9 in the cell, or 6.1 a nm²", "abbreviations": {"acac": "acetylacetonate, C5H7O2"}, "face": "CoSi₂(111)", "about": "Part of a network of reactions for the thermal atomic layer deposition of CoSi2 on itself. The slab was cut from the crystal at rev-vdW-DF2's lattice (a = 5.349 Å), and is 10.7 Å thick, with its lowest 50% of atoms held and Si outermost. In rev-vdW-DF2 it had the lowest surface energy of 18 endings of 9 low-index faces that aren't polar, each in its smallest cell, at chemical potentials midway between those of the film's equilibria with its two neighbouring solids. In rev-vdW-DF2's tests of this slab with Cl, CO and an adatom, a finer k-mesh than the energies' moved an energy of adsorption by up to 0.02 eV (1.6%), a wider cell (where the site was the same) by 0.01 eV (1.2%), and more held layers by 0.09 eV (7.5%), where the percentages are of those energies' mean size.", "method": "Plane-wave PAW DFT in our DFT code. rev-vdW-DF2 made the structures and vibrations, from starts that learned potentials proposed, and r²SCAN+rVV10, optB88-vdW and RPBE are single points on those structures. optB88-vdW is close kin to rev-vdW-DF2, so their agreement shows little. RPBE has no dispersion, so it binds large fragments too weakly, to the slab and to each other. A star marks what is adsorbed. Energies are electronic, with no zero-point energy unless they say so. PET-MAD ran with D3 dispersion. The slab is Co48Si96, with its lowest 72 atoms held, in a cell of 1.49 nm² by 32.5 Å, with a dipole correction. Its k-mesh is 2×2 shifted for structures and 3×3 shifted for energies, which are extrapolated from a Gaussian smearing of 0.2 eV. Each energy had a search for lower electronic states. rev-vdW-DF2's also tested for a magnet, and the other methods have spin only where it found one. But r²SCAN+rVV10, which favours magnets, was tried with spin on this layer in any case. In a bond or a structure the slab's atoms are marked (s) and the layer's (l), and z is from the slab's highest atom under the layer alone. Atoms count as bonded within 1.22 times the sum of their covalent radii plus 0.1 Å, and hollows of different stacking aren't told apart. Wavenumbers are with the slab held still, so by the reduced mass the stretch of a bond to one of its atoms is too low, by up to about half where that atom is much the lighter. The layer is held still too, so the stretch of a heavy atom's bond to one of its light atoms can be several times too low. The layer serves as the surface. Its atoms stay near their places in the lowest arrangement found in which all touch the slab, and none of the slab's moves by over about 1.8 Å. Each energy is taken against that layer alone. Whatever the equation names is added to the whole layer. Whether such a layer would form, or last at a process's temperature, isn't tested here. Each reactant and product is at its lowest found, in a cell of its own with the whole layer. But Co(acac)3* was sought by landing the free molecule, so a lower form may lie behind a barrier. A path may pass through such a form, and the values still count from the given one.", "the_layer_alone_in_rev-vdW-DF2": {"copies_by_their_bonds": {"Co to 3 Co and 4 Si": 9}}, "search": "The learned potential PET-MAD began 18 scans and 40 guesses with the bonds half made, and refined the lowest. DFT tried 3 of its lowest paths, and a lower one may exist. Moves between sites are taken to be faster than the step.", "known_errors": ["Against 15 barriers of small molecules on Ru, Rh, Ir and NiAl, derived from measurements (three are those of functionals that match molecular beams, one of them RPBE), the mean absolute error was 0.41 eV (46% of the mean size) in rev-vdW-DF2, 0.50 (55%) in r²SCAN+rVV10, 0.35 (39%) in optB88-vdW and 0.16 (18%) in RPBE. On average rev-vdW-DF2 put the 7 from the gas 0.56 eV (77%) too low, the 5 splittings on the surface 0.29 eV (31%) too low and the 3 recombinations 0.28 eV (22%) too high. In rev-vdW-DF2, 29 differences between them of over 0.2 eV (0.87 on average) were 58% off, and 86% had the right sign. So rev-vdW-DF2 missed our pass mark (0.2 eV and 25%, with differences under 50% off and 85% right in sign). RPBE met it. Trends between faces are barely tested. No measured case had a halogen, a precursor or a large ligand, or was on Mo or a silicide.", "In all 26 whole reactions that were checked against tabulated enthalpies (of metal halides, carbonyls and RuO₄), all four methods put the way from the gaseous precursor to the film too far uphill, by a mean 1.6 to 1.9 eV a molecule (47% to 57% of the mean size). Their spread doesn't show this error, and how it's shared among the steps is unknown.", "That check is of clean faces. Among spectators only two values were checked, water's binding among O on Ru and CO's barrier to burning among O on Rh (with 0.44 of a layer, against the measured 0.5), and the mean absolute error was 0.18 eV (20% of the mean size) in rev-vdW-DF2, 0.33 (37%) in r²SCAN+rVV10, 0.18 (21%) in optB88-vdW and 0.27 (30%) in RPBE. These are too few for a pass.", "A lower arrangement may exist. A fragment that is no step's reactant has seldom had such a start.", "Of 161 random states and tops on covered faces, a search twice as long from another seed found one lower by over 0.1 eV for 29 (18%), by 1.12 eV at most, and only a higher one for 25. It found one for 1 of the 2 that had none.", "In 14 random cases with no spin in the narrower cells, VASP's r²SCAN+rVV10 gave the saddles' heights over their two ends within 0.008 eV of this program's on average (1.0% of their mean size), and 0.04 eV at worst."], "outcome": "The top is a saddle that was converged on DFT's forces, with a negative curvature along its mode. DFT relaxations from its two sides gave the structures before and after it. Those could stop at 0.05 eV/Å, so either may be a shelf and no true minimum.", "top_above_the_reactants_eV": {"covered": {"rev-vdW-DF2": 0.58, "r²SCAN+rVV10": 0.57, "optB88-vdW": 0.69, "RPBE": 0.5, "range": "0.19 eV, 32% of their mean size (0.12 eV without RPBE)"}, "clean": {"rev-vdW-DF2": 0.94, "r²SCAN+rVV10": 0.87, "optB88-vdW": 1.05, "RPBE": 0.96}}, "top_above_the_free_molecule_eV": {"covered": {"rev-vdW-DF2": -1.73, "r²SCAN+rVV10": -1.99, "optB88-vdW": -1.69, "RPBE": 1.47, "range": "3.46 eV, 201% of their mean size (0.30 eV without RPBE)", "signs": "differ, but only by RPBE's"}, "clean": {"rev-vdW-DF2": 0.01, "r²SCAN+rVV10": -0.4, "optB88-vdW": -0.03, "RPBE": 2.49}}, "rise_of_the_top_from_the_clean_face_eV": {"rev-vdW-DF2": -1.73, "r²SCAN+rVV10": -1.58, "optB88-vdW": -1.66, "RPBE": -1.02, "range": "0.71 eV, 47% of their mean size (0.15 eV without RPBE)", "signs": "agree"}, "rates": {"about": "By transition-state theory, at kT/h over the highest in free energy of the top and the two sides, with no tunnelling, diffusion or count of equivalent paths. Where two fragments meet, a constant is per site, and is to be multiplied by both coverages. The adsorbate's atoms vibrate harmonically on a rigid slab, with imaginary modes and those under 50 cm⁻¹ raised to that, which understates the entropy of what is loosely bound. They leave out the layer's own vibrations and the entropy of its arrangements. The products apart have no energy here, so no rise to them is counted.", "°C": [200, 300, 400], "forward": {"rev-vdW-DF2_zero_point_change_to_the_top_eV": -0.1, "rev-vdW-DF2_prefactor_over_the_top_at_300_°C_per_s": "3.5e+12", "log10_rate_constant_per_s": {"rev-vdW-DF2": [7.4, 8.4, 9.0], "r²SCAN+rVV10": [7.5, 8.4, 9.1], "optB88-vdW": [6.2, 7.3, 8.1], "RPBE": [8.3, 9.1, 9.6], "range": [2.1, 1.8, 1.5], "range_without_RPBE": [1.3, 1.1, 1.0]}}, "from_the_gas": {"about": "Of an ideal gas that is trapped at every collision, and then either leaves or takes this step, on 15 sites a nm².", "collisions_per_site_and_s_at_10_Pa": [4300.0, 3900.0, 3600.0], "log10_chance_per_collision": {"rev-vdW-DF2": [0.0, 0.0, 0.0], "r²SCAN+rVV10": [0.0, 0.0, 0.0], "optB88-vdW": [0.0, 0.0, 0.0], "RPBE": [-23.9, -21.5, -19.8], "range": [23.9, 21.5, 19.8], "range_without_RPBE": [0.0, 0.0, 0.0]}}}, "in_rev-vdW-DF2": {"apart": {"Co(acac)3*": "C to 1 Co (×4); O to 1 Si; O to 1 Co"}, "along_the_path": {"before": {"eV_against_the_top_on_the_structures_mesh": -0.34, "parting_C39–H40_Å": 1.19, "bonded": "C to 1 Co (×6); H to 1 Co (×2); O to 1 Co (×2)"}, "top": {"eV_against_the_top_on_the_structures_mesh": 0.0, "parting_C39–H40_Å": 2.18, "bonded": "C to 1 Co (×6); H to 1 Co; O to 1 Co (×2); H to 1 Co and 1 Si"}, "after": {"eV_against_the_top_on_the_structures_mesh": -0.16, "parting_C39–H40_Å": 2.64, "bonded": "C to 1 Co (×6); H to 1 Co; O to 1 Co (×2); H to 2 Co and 1 Si"}}, "at_the_top": {"bonds_to_the_slab_Å": {"C16–Co(l)": [2.19], "H17–Co(l)": [1.72], "C20–Co(l)": [2.02], "O21–Co(l)": [1.98], "C22–Co(l)": [2.15], "C36–Co(l)": [2.13], "C38–Co(l)": [2.22], "C39–Co(l)": [2.07], "H40–Co(l)": [1.52], "H40–Si(s)": [1.85], "O43–Co(l)": [1.97]}, "own_bonds_Å": {"C2–C6": 1.51, "Co1–O7": 1.88, "C6–O7": 1.28, "C6–C8": 1.4, "C8–C10": 1.4, "C10–C11": 1.51, "Co1–O15": 1.88, "C10–O15": 1.28, "C16–H17": 1.18, "C16–C20": 1.5, "Co1–O21": 1.91, "C20–O21": 1.39, "C20–C22": 1.51, "C22–C24": 1.43, "C24–C25": 1.51, "Co1–O29": 1.9, "C24–O29": 1.28, "C30–C34": 1.51, "Co1–O35": 1.91, "C34–O35": 1.28, "C34–C36": 1.44, "C36–C38": 1.49, "C38–C39": 1.41, "Co1–O43": 1.92, "C38–O43": 1.37}, "bader_charge_e": -1.25, "bader_charges_e": {"Co1": 1.41, "C2": 0.02, "C6": 0.76, "O7": -1.07, "C8": -0.06, "C10": 0.75, "C11": 0.02, "O15": -1.07, "C16": -0.04, "C20": 0.37, "O21": -1.01, "C22": -0.16, "C24": 0.74, "C25": 0.01, "O29": -1.07, "C30": 0.01, "C34": 0.76, "O35": -1.07, "C36": -0.15, "C38": 0.48, "C39": -0.1, "O43": -1.06}, "work_function_eV": {"the_layer_alone": 4.77, "with_it": 3.61}, "wavenumbers_cm-1": "149i 24 48 53 58 82 87 90 95 104 119 127 142 164 172 178 190 194 210 216 231 238 246 256 259 267 278 294 299 329 347 362 363 377 387 399 426 451 452 461 466 508 539 542 555 583 585 627 635 640 653 653 664 670 679 745 749 760 775 833 862 887 910 926 927 935 937 967 980 990 1000 1003 1008 1010 1013 1016 1018 1068 1125 1143 1175 1182 1202 1260 1267 1281 1340 1342 1345 1346 1367 1376 1383 1400 1405 1407 1413 1418 1421 1423 1428 1445 1450 1457 1466 1510 1548 1570 1727 2231 2928 2938 2953 2954 2975 2995 2997 3002 3009 3012 3016 3032 3034 3037 3050 3051 3053 3115 3119", "structure_Å": "Co1 0.00 0.00 3.31; C2 -1.98 -1.51 6.65; H3 -2.99 -1.23 6.32; H4 -1.86 -2.59 6.46; H5 -1.88 -1.32 7.72; C6 -0.96 -0.75 5.84; O7 -1.13 -0.81 4.57; C8 0.07 -0.05 6.48; H9 0.09 -0.06 7.57; C10 1.08 0.65 5.82; C11 2.15 1.37 6.60; H12 2.17 2.43 6.30; H13 1.98 1.30 7.68; H14 3.13 0.94 6.36; O15 1.20 0.75 4.55; C16 3.03 1.88 2.52; H17 3.50 2.67 1.77; H18 3.88 1.60 3.15; H19 2.29 2.48 3.06; C20 2.37 0.70 1.86; O21 0.98 0.75 1.86; C22 2.95 -0.67 2.09; H23 4.04 -0.65 2.24; C24 2.27 -1.64 2.88; C25 3.02 -2.85 3.38; H26 4.00 -2.96 2.90; H27 3.16 -2.74 4.47; H28 2.44 -3.77 3.21; O29 1.05 -1.59 3.28; C30 -2.91 3.00 3.47; H31 -3.97 3.05 3.19; H32 -2.39 3.87 3.03; H33 -2.80 3.07 4.57; C34 -2.26 1.73 3.01; O35 -1.04 1.60 3.38; C36 -3.02 0.77 2.25; H37 -4.09 0.78 2.50; C38 -2.45 -0.60 2.07; C39 -3.11 -1.77 2.47; H40 -4.70 -2.21 1.05; H41 -4.04 -1.70 3.03; H42 -2.49 -2.64 2.69; O43 -1.09 -0.68 1.89; Co(l) 3.11 1.81 0.33; Co(l) -0.12 0.08 0.36; Co(l) 3.14 -1.87 0.32; Co(l) -3.30 1.77 0.39; Co(l) -3.41 -1.73 0.43; Si(s) -4.47 -3.75 0.04"}}, "notes": ["Co(acac)3* is taken as it lands from the gas, with no full bond from its Co to the slab. A form with one may be much lower, and may be the one in which it lands on another face.", "In RPBE the reactant lies above the free molecule at this structure, so barriers and rates from that state mean little there."], "doubts": ["Some of these results are doubtful; see the notes after them."], "notes_on_the_results": {"doubts": ["Co(acac)3* has a moment in r²SCAN+rVV10 that differs from rev-vdW-DF2's by over 2 μB, so that energy may include the slab's own magnetism.", "The top has a moment in r²SCAN+rVV10 that differs from rev-vdW-DF2's by over 2 μB, so that energy may include the slab's own magnetism.", "The layer alone has a moment in r²SCAN+rVV10 that differs from rev-vdW-DF2's by over 2 μB, so that energy may include the slab's own magnetism."]}, "run_times": ["a search for a fragment's layers with the learned potential PET-MAD (179 atoms): 6,278 s on 16 vCPUs (AMD EPYC).", "anneals by molecular dynamics, and relaxations with a learned potential, and not DFT (153 atoms): 101 s on one shared H100.", "relaxations with a learned potential, and not DFT (153 atoms): 1 s on one shared H100.", "rev-vdW-DF2 relaxation of a slab in our DFT code, 4 runs (153 atoms): 255 to 503 s each on 16 vCPUs (AMD EPYC, Intel Xeon).", "rev-vdW-DF2 single point on a slab in our DFT code, with a search for lower electronic states, 3 runs (153 atoms): 93 to 1,539 s each on 16 vCPUs (AMD EPYC, Intel Xeon).", "a search for a fragment's poses with the learned potential PET-MAD (196 atoms): 4,120 s on 16 vCPUs (AMD EPYC).", "a search for a step's saddles with the learned potential PET-MAD (196 atoms): 2,144 s on 16 vCPUs (Intel Xeon).", "rev-vdW-DF2 search for a saddle and its ends in our DFT code, with the learned potential PET-MAD choosing the steps (196 atoms): 17,637 s on 16 vCPUs (Intel Xeon).", "r²SCAN+rVV10 single point on a slab in our DFT code, with a search for lower electronic states, 2 runs (153 to 196 atoms): 317 to 540 s each on 16 vCPUs (AMD EPYC, Intel Xeon).", "optB88-vdW single point on a slab in our DFT code, with a search for lower electronic states, 2 runs (153 to 196 atoms): 103 to 197 s each on 16 vCPUs (AMD EPYC, Intel Xeon).", "RPBE single point on a slab in our DFT code, with a search for lower electronic states, 2 runs (153 to 196 atoms): 112 to 129 s each on 16 vCPUs (AMD EPYC, Intel Xeon).", "r²SCAN+rVV10 single point on a slab in our DFT code, with a search for lower electronic states, 2 runs (153 to 196 atoms): 1,817 to 2,493 s each on 32 vCPUs (Intel Xeon).", "a run of our DFT code that needed more memory (196 atoms): 697 s on 16 vCPUs (Intel Xeon).", "rev-vdW-DF2 single point on a slab in our DFT code, with a search for lower electronic states (196 atoms): 728 s on 32 vCPUs (AMD EPYC).", "rev-vdW-DF2 force constants of an adsorbate by finite differences in our DFT code, 8 runs (196 atoms): 1,526 to 2,977 s each on 16 vCPUs (Intel Xeon)."]}